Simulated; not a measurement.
{"material": "amorphous Si₅₉N₃₆C₅ at 2.618 g/cm³", "nominal_atomic_percent": {"C": 5.0, "N": 36.0, "Si": 59.0}, "how_its_cells_were_made": "Learned potentials (NEPs) cooled 6 melts of about 100 atoms (starting temperature 3400 to 4100 K) at 7.4 to 35 K/ps, at the stated density. Of several coolings of each, the amorphous one of lowest energy was annealed by the learned potential PET-MAD. The amorphous ones were 3 from NEP89 and 3 from the NEP fitted to PBEsol. VASP, in r²SCAN+rVV10 without spin, then relaxed each glass's atoms at 0 K. Springs hindered gas molecules from forming while it was hot. The density is an input. So fast a quench leaves far more dangling bonds than a real film has, and the composition may really crystallise or unmix.", "cell": "Number 2 of 6. One cell's values scatter about the glass's.", "atoms_in_the_cell": {"C": 5, "N": 36, "Si": 59}, "structure": {"method": "A learned potential's quench, last relaxed in r²SCAN+rVV10 by our DFT code.", "cubic_cell_side_angstrom": 11.211, "positions_angstrom": {"C": [[6.74, 1.21, 5.36], [10.15, 7.35, 2.79], [7.54, 0.11, 5.2], [4.78, 6.49, 1.77], [5.42, 5.64, 5.69]], "N": [[6.45, 8.82, 6.22], [2.26, 6.13, 3.1], [7.85, 2.79, 1.61], [3.24, 7.2, 10.23], [4.23, 2.41, 6.19], [2.69, 8.45, 1.53], [1.36, 3.85, 2.11], [2.28, 3.85, 4.81], [3.73, 8.32, 4.2], [10.57, 5.9, 2.59], [0.99, 8.91, 10.56], [8.67, 9.2, 4.31], [0.25, 9.79, 8.0], [2.03, 6.66, 5.73], [5.31, 9.33, 0.67], [8.68, 6.19, 4.81], [4.01, 11.08, 4.92], [9.49, 0.62, 3.15], [10.7, 7.96, 5.79], [4.2, 3.58, 2.5], [5.25, 11.15, 7.46], [7.5, 8.44, 1.5], [6.07, 9.72, 3.39], [6.64, 9.19, 9.13], [7.41, 0.14, 1.26], [6.06, 6.87, 10.69], [1.1, 6.31, 0.49], [10.6, 10.86, 5.57], [6.73, 6.75, 7.97], [9.32, 3.68, 3.83], [1.6, 1.29, 5.94], [6.71, 4.75, 3.45], [9.83, 9.87, 1.1], [4.02, 7.92, 7.18], [4.46, 5.59, 4.55], [1.85, 9.58, 5.77]], "Si": [[5.62, 7.29, 6.73], [2.62, 3.17, 3.17], [0.58, 1.66, 9.4], [4.01, 3.93, 10.22], [6.79, 1.68, 9.66], [5.1, 5.03, 2.99], [8.32, 0.44, 8.22], [3.56, 8.3, 8.86], [6.07, 7.61, 1.02], [10.18, 2.15, 3.69], [1.06, 5.53, 2.04], [5.95, 3.72, 8.89], [4.54, 2.61, 1.02], [9.5, 7.73, 4.49], [7.06, 9.59, 4.81], [7.21, 5.13, 5.15], [10.41, 1.91, 0.13], [4.4, 9.87, 3.72], [9.23, 8.25, 1.51], [3.38, 7.38, 2.73], [7.39, 2.88, 5.86], [7.42, 5.15, 7.73], [11.03, 1.36, 5.79], [7.09, 7.53, 9.44], [0.19, 9.5, 6.3], [10.53, 9.42, 10.78], [4.83, 0.52, 9.09], [6.66, 9.93, 1.76], [9.21, 10.85, 4.54], [6.81, 1.78, 0.81], [3.74, 9.85, 1.5], [0.4, 2.4, 1.99], [5.39, 3.73, 6.66], [9.18, 0.25, 1.47], [9.45, 4.32, 8.52], [2.92, 8.17, 5.76], [2.53, 2.76, 6.21], [9.73, 4.07, 10.87], [0.33, 5.33, 8.12], [9.27, 2.33, 7.2], [3.12, 0.7, 0.8], [2.73, 5.51, 4.67], [0.32, 6.42, 6.01], [1.64, 9.58, 9.06], [5.18, 9.63, 10.01], [1.85, 3.53, 8.45], [4.44, 6.14, 10.99], [2.28, 11.13, 5.04], [6.64, 10.05, 7.55], [9.17, 5.62, 1.37], [1.94, 0.92, 2.82], [10.43, 10.91, 8.94], [1.99, 7.75, 0.11], [8.02, 4.04, 2.63], [0.02, 5.81, 10.38], [10.03, 5.2, 4.29], [5.02, 0.87, 5.96], [9.37, 7.3, 10.45], [2.54, 0.47, 9.76]]}}, "density": {"method": "It's an input.", "g_per_cm3": 2.62}, "pressure": {"method": "The static pressure at that density, in r²SCAN+rVV10 by our DFT code.", "known_error": "It was within 1.5 GPa of VASP's in 19 films. It depends on the quench, and isn't a prediction of a deposited film's stress.", "gpa": -2.8}, "thermal_conductivity": {"method": "Calculated by the harmonic theory of Allen and Feldman, in r²SCAN+rVV10 without spin, by our plane-wave PAW DFT code. That relaxed the cell's atoms again at its volume, to 0.003 eV/Å, and found its force constants by perturbation theory, at 500 eV and the k-point (¼, ¼, ¼). They were interpolated to 4×4×4 wavevectors, with the long-ranged forces of the Born charges. A mode's diffusivity sums its couplings to the others by the heat flux, and we gave that sum's delta function a Gaussian's standard deviation of 1.5 meV, which is four spacings of the lower half of the modes. The modes have Bose–Einstein statistics, and the structure is frozen at every temperature. Anharmonicity, the long free paths of sound waves, any electrons' heat and a film's interfaces are left out.", "known_error": "It failed its check, and can read far too low. For 17 films of silicon nitride, silicon and carbon at room temperature, it gave a median 0.7 of the measured value, and 0.4 to 1.0 for eight in ten. It told them apart no better than one constant does. Hydrogenated silicon came out at a third of the measured value, and a bulk diamond-like carbon at under a tenth. Three carbon films read 0.8 to 1.5 at room temperature, and 0.4 to 0.9 at 100 K.", "cautions": ["Some of these results are doubtful; see the notes after them."], "at_300_k_w_per_m_k": 1.01, "along_x_y_and_z_at_300_k_w_per_m_k": [1.05, 1.02, 0.944], "by_temperature_w_per_m_k": {"100 K": 0.465, "150 K": 0.687, "200 K": 0.836, "250 K": 0.936, "300 K": 1.01, "400 K": 1.09, "500 K": 1.14, "600 K": 1.17}, "notes_on_the_results": {"cautions": ["In this cell, halving or doubling the Gaussian changes the value at 100 K by 20%."]}}, "dielectric_response": {"method": "Perturbation theory in r²SCAN+rVV10 by our DFT code, on a shifted 2×2×2 mesh, with the ions' part from the harmonic modes at Γ. One soft mode can dominate that part in a cell.", "known_error": "These weren't checked against measurements, and defect levels in a quenched cell's gap can inflate them. In 16 cells the electronic constant was a median 7% above that of a method in VASP, and the static one 11%.", "electronic_dielectric_constant": 8.6, "static_dielectric_constant": 12.6, "mean_born_charges_e": {"C": -1.53, "N": -3.03, "Si": 1.98}}, "run_times": ["r²SCAN+rVV10 relaxation, perturbation theory with a field and Allen–Feldman sums in our DFT code (100 atoms): 681 s on 16 vCPUs (AMD EPYC)."]}